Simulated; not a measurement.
{"formula": "CeCu3Mn4O12", "space_group": "Im-3", "property": "plasma frequency and Fermi velocity", "method": {"name": "r²SCAN+U (U = 1 eV on Ce and 1.7 eV on Mn)", "program": "The DFT code and BoltzTraP2 26.3.1", "known_error": "In our tests on 28 metals, its plasma frequencies missed the measured ones by 13% in the median and were mostly too high, most of all in the magnets Fe and FeSn, at 1.7 and 2.6 times the measured."}, "notes": ["BoltzTraP2 interpolated the bands from 76 irreducible k-points. The sums over the Fermi surface are at 300 K, without spin–orbit coupling. The plasma frequency is Drude's, unscreened. All electrons are taken to have one mean free path λ, which isn't calculated. Correlations that make electrons heavier are left out.", "These figures depend on the U, and this method can leave a real Mott insulator metallic.", "These are the figures of the magnetic order that is given, and can change much with that order.", "Where Ce's 4f states lie at the Fermi level, their correlation can make the real velocity and plasma frequency far lower.", "The remaining notes are on the crystal's structure and ground state.", "r²SCAN+U can choose the wrong magnetic order, or give one to a crystal that really has none."], "caution": "The crystal's structure or ground state is in some doubt; see the notes after the results.", "values": {"plasma_frequency_eV": 2.43, "rms_fermi_velocity_1e5_m_per_s": 3.18, "resistivity_times_mean_free_path_1e-16_ohm_m2": 28.2, "spin_polarisation_of_current_percent": 100}, "structure": {"cell": {"a": 7.323}, "sites": [["Ce", "2a", 0, 0, 0], ["Cu", "6b", 0, 0.5, 0.5], ["Mn", "8c", 0.25, 0.25, 0.25], ["O", "24g", 0, 0.1758, 0.2978]], "relaxed_in": "r²SCAN+U (U = 1 eV on Ce and 1.7 eV on Mn)", "starting_structure": "a calculated one from the Materials Project"}, "ground_state": {"method": "r²SCAN+U", "program": "dft", "energy_above_hull_meV_per_atom": 0, "magnetic_order": "ferrimagnetic"}, "notes_on_the_results": {"notes": ["The mean plasma frequency is 2.43 eV for the majority spin and 0.00 eV for the minority spin, which add in squares. In these sums the two spins have 0.22 and 0.00 states per eV and atom. With one relaxation time, the current's spin polarisation is 100%, in favour of the majority spin.", "The remaining notes are on the crystal's structure and ground state.", "The Mn ions lie on a symmetry axis and, by a rough count from the net moment, may have their d level partly filled, and no run started from a Jahn–Teller distortion that alternates from ion to ion. So r²SCAN+U could have missed a gap that needs such a distortion, or an order of the orbitals or charges.", "The crystal comes out as a metal with its U, which suits insulators: a U favours moments, and an order of charges or orbitals that would open a gap can be missed."]}, "run_times": {"this_property": ["r²SCAN+U single point with band energies, 3 runs (20 atoms, 8×8×8 k-mesh, spin-polarised): from 53 s (bands at 35 k-points) to 81 s (bands at 76 k-points) on 16 vCPUs (AMD EPYC), summing to 3.5 min.", "BoltzTraP2, band interpolation and Boltzmann transport, 2 runs (20 atoms, 16 bands): 6 s (35 irreducible k-points) and 6 s (76 irreducible k-points) on 4 vCPUs (Intel Xeon).", "Together these used 56 vCPU-minutes."]}}